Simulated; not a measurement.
{"formula": "Sc4Pt2AgGa", "space_group": "R-3m", "property": "plasma frequency and Fermi velocity", "method": {"name": "r²SCAN", "program": "The DFT code and BoltzTraP2 26.3.1", "known_error": "In our tests on 28 metals, its plasma frequencies missed the measured ones by 13% in the median and were mostly too high, most of all in the magnets Fe and FeSn, at 1.7 and 2.6 times the measured."}, "notes": ["BoltzTraP2 interpolated the bands from 1030 irreducible k-points. The sums over the Fermi surface are at 300 K, without spin–orbit coupling. The plasma frequency is Drude's, unscreened. All electrons are taken to have one mean free path λ, which isn't calculated. Correlations that make electrons heavier are left out."], "structure": {"cell": {"a": 4.7, "c": 23.094}, "sites": [["Sc", "6c", 0, 0, 0.1253], ["Sc", "6c", 0, 0, 0.3756], ["Pt", "6c", 0, 0, 0.2491], ["Ag", "3a", 0, 0, 0], ["Ga", "3b", 0, 0, 0.5]], "relaxed_in": "r²SCAN", "starting_structure": "a calculated one from the Alexandria database"}, "values": {"plasma_frequency_eV": 4.34, "rms_fermi_velocity_1e5_m_per_s": 4.95, "resistivity_times_mean_free_path_1e-16_ohm_m2": 13.3, "lowest_plasma_frequency_eV": 4.14, "highest_plasma_frequency_eV": 4.44, "resistivity_times_mean_free_path_along_best_axis_1e-16_ohm_m2": 12.8, "resistivity_times_mean_free_path_along_worst_axis_1e-16_ohm_m2": 14.7}, "ground_state": {"method": "r²SCAN", "program": "dft", "energy_above_hull_meV_per_atom": 33, "magnetic_order": "none"}, "notes_on_the_results": {"notes": ["The plasma frequency is 4.44 eV in the ab plane and 4.14 along c, with a root mean square of 4.34. On their own k-mesh, these sums have 0.54 states per eV and atom at the Fermi level.", "The resistivity times λ is 12.8 × 10⁻¹⁶ Ω m² in the ab plane and 14.7 along c, with a harmonic mean of 13.3."]}, "run_times": {"this_property": ["r²SCAN single point with band energies, 2 runs (8 atoms, 338 k-points): 13 s (bands at 58 k-points) and 17 s (bands at 144 k-points) on 4 vCPUs (AMD EPYC).", "r²SCAN single point with band energies, 5 runs (8 atoms, 338 k-points): from 13 s (bands at 320 k-points) to 23 s (bands at 1,030 k-points) on 16 vCPUs (AMD EPYC), summing to 81 s.", "BoltzTraP2, band interpolation and Boltzmann transport, 4 runs (8 atoms): from 4 s (4 bands, 58 irreducible k-points) to 7 s (5 bands, 1,030 irreducible k-points) on 4 vCPUs (AMD EPYC), summing to 19 s.", "Together these used 25 vCPU-minutes."]}}